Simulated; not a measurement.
{"formula": "KCdCl3", "space_group": "Pnma", "property": "effective masses", "method": {"name": "r²SCAN+rVV10 without spin–orbit coupling or phonons, as the bare bands' conductivity masses, averaged over each edge's carriers at 300 K", "program": "The DFT code and BoltzTraP2 26.3.1", "known_error": "In our tests against HSE06 with spin–orbit coupling, r²SCAN's mean masses were 8% off for the electrons of 12 semiconductors and 13% off for the holes of nine, which were mostly too light."}, "notes": ["A carrier's mass is the harmonic mean over directions.", "The distance to the next band is the least at one k-point, among the states within 0.1 eV of the edge.", "Coordinates of k are in the reciprocal axes of the conventional cell.", "The remaining notes are on the crystal's structure and ground state.", "The gap of a halide in r²SCAN+rVV10 is typically 25 to 35% too narrow, by our tests."], "structure": {"cell": {"a": 8.687, "b": 3.985, "c": 14.473}, "sites": [["K", "4c", 0.0766, 0.25, 0.1771], ["Cd", "4c", 0.3282, 0.25, 0.9441], ["Cl", "4c", 0.2034, 0.25, 0.7873], ["Cl", "4c", 0.3372, 0.25, 0.5104], ["Cl", "4c", 0.4776, 0.25, 0.1043]], "relaxed_in": "r²SCAN+rVV10", "starting_structure": "a calculated one from the Materials Project"}, "values": {"electron_mass_mₑ": 0.44, "electron_masses_by_direction_mₑ": {"along b": 0.38, "along c": 0.48, "along a": 0.49}, "electron_density_of_states_mass_mₑ": 0.44, "effective_density_of_conduction_states_at_300_K_per_cm3": 7.2e+18, "conduction_bottom_at": "Γ", "distance_to_the_next_conduction_band_eV": 0.51, "hole_mass_mₑ": 2.9, "hole_masses_by_direction_mₑ": {"along a": 2.0, "along b": 2.2, "along c": 11}, "hole_density_of_states_mass_mₑ": 7.8, "effective_density_of_valence_states_at_300_K_per_cm3": 5.5e+20, "valence_top_at": "near k = (0, 0.19, 0.5)", "distance_to_the_next_valence_band_eV": 0.0}, "ground_state": {"method": "r²SCAN+rVV10", "program": "dft", "energy_above_hull_meV_per_atom": 0, "magnetic_order": "none"}, "notes_on_the_results": {"notes": ["Two bands meet at the valence top."]}, "run_times": {"this_property": ["r²SCAN+rVV10 single point with band energies, 6 runs (20 atoms, 20 k-points): from 14 s (bands at 32 k-points) to 36 s (bands at 320 k-points) on 16 vCPUs (AMD EPYC), summing to 2.4 min.", "r²SCAN+rVV10 single point with band energies (20 atoms, 20 k-points, bands at 1 k-point): 14 s on 4 vCPUs (AMD EPYC).", "BoltzTraP2, band interpolation and Boltzmann transport (20 atoms, 14 bands, 509 irreducible k-points): 11 s on 4 vCPUs (Intel Xeon).", "Together these used 40 vCPU-minutes."]}}